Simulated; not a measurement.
{"formula": "Mn2V2O7", "space_group": "C2/m", "property": "band gap and magnetic moments under pressure", "method": {"name": "r²SCAN+U (U = 1.7 eV on Mn and 1 eV on V), from cells of slightly less and more volume with the shape and atoms relaxed, at 0 K", "program": "dft", "known_error": "In our tests of r²SCAN on nine mostly stiff crystals without moments, the gap's dE/d ln V was on average 1.0 eV from the measured one and its dE/dP 7 meV per GPa, though a soft crystal's error per GPa can be many times that, and those tests say nothing of a magnet's slopes."}, "notes": ["The remaining notes are on the crystal's structure and ground state.", "In our tests on oxides of divalent Mn or Ni, the gap in r²SCAN with a U was mostly too narrow, by up to 1.8 eV.", "r²SCAN+U can choose the wrong magnetic order, or give one to a crystal that really has none."], "structure": {"cell": {"a": 6.583, "b": 8.743, "c": 4.983, "beta": 102.82}, "sites": [["Mn", "4g", 0, 0.311, 0], ["V", "4i", 0.2394, 0, 0.4013], ["O", "2c", 0, 0, 0.5], ["O", "4i", 0.4134, 0, 0.7189], ["O", "8j", 0.2324, 0.1624, 0.21]], "relaxed_in": "r²SCAN+U (U = 1.7 eV on Mn and 1 eV on V)", "starting_structure": "a measured one from the Crystallography Open Database"}, "values": {"gap_slope_with_pressure_meV_per_GPa": -101, "gap_slope_with_log_volume_eV": 9.51, "least_direct_gap_slope_with_log_volume_eV": 9.72, "log_moment_slope_with_log_volume": -0.12, "hydrostatic_bulk_modulus_GPa": 93.8}, "ground_state": {"method": "r²SCAN+U", "program": "dft", "energy_above_hull_meV_per_atom": 0, "band_gap_eV": 1.29, "magnetic_order": "ferromagnetic"}, "notes_on_the_results": {"notes": ["With 2% less and more volume (steps of 0.02 in ln V), and the shape and atoms relaxed, in the same magnetic order, the pressure changes by +2.00 and −1.75 GPa, which is a bulk modulus of 93.8 GPa. Each 1% of volume changes a by 0.65%, b by 0.33% and c by 0.12%, and the angles too.", "The r²SCAN+U gap changes by −194 meV when squeezed and by +187 meV when stretched, so dE/d ln V is 9.51 eV and dE/dP is −101.4 meV per GPa.", "The least direct gap changes by −194 meV when squeezed and by +195 meV when stretched, so its dE/d ln V is 9.72 eV and its dE/dP is −103.6 meV per GPa.", "The integral of the spin density's size, which is 0.93 μB per atom, changes by +0.25% when squeezed and by −0.22% when stretched, so d ln m/d ln V is −0.12. The net moment doesn't change.", "The remaining notes are on the crystal's structure and ground state.", "The gap depends on the magnetic order: on the k-points of the final runs in r²SCAN+U, an order with opposed spins at +0.5 meV per Mn has a gap about 0.3 eV wider than the given order's."]}, "run_times": {"this_property": ["r²SCAN+U relaxation in a fixed cell, 9 runs (11 atoms, 288 k-points, spin-polarised): from 16 s (1 step) to 29 s (6 steps) on 16 vCPUs (AMD EPYC), summing to 3.4 min.", "r²SCAN+U single point with band energies, 3 runs (11 atoms, 288 k-points, spin-polarised): from 11 s (bands at 68 k-points) to 12 s (bands at 69 k-points) on 16 vCPUs (AMD EPYC), summing to 35 s.", "Together these used 63 vCPU-minutes."]}}